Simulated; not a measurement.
{"formula": "Mg23Ga6", "space_group": "Fm-3m", "property": "optical response and colour of a metal", "method": {"name": "r²SCAN", "program": "dft", "known_error": "In our tests on 21 metals, its reflectance near 633 nm missed the measured one by 4 percentage points in the median, but by 19 to 28 in copper, TiN and AuAl₂, and in an earlier test by 38 in VN."}, "notes": ["The spectrum is that of independent particles, without local fields or spin–orbit coupling. The free electrons' damping isn't calculated, but taken as 0.1 eV. The transitions between bands are smeared by 0.1 eV, and their lifetimes, which would smooth peaks and dips, are left out.", "A reflectance is a flat surface's at normal incidence, and the colour is that of its mirror reflection in daylight. They and ε are means over polarisations. The film is free-standing and has that mean ε, and the sunlight is AM1.5G. The sphere is far smaller than the wavelength, and a value for a range is a mean over photon energy.", "The lowest plasmon is taken as the first energy at which ε₁ rises through zero with an ε₂ under 2, or under 5 if that zero is sharp. The strongest peak of energy loss can lie far higher. Over 8 eV ε₁ often grazes zero, so the plasmon can be many eV wide, and another zero could have counted. Its energy hasn't been tested against measurement."], "structure": {"cell": {"a": 13.666}, "sites": [["Mg", "4a", 0, 0, 0], ["Mg", "8c", 0.25, 0.25, 0.25], ["Mg", "32f", 0.3795, 0.3795, 0.3795], ["Mg", "48h", 0, 0.173, 0.173], ["Ga", "24e", 0.268, 0, 0]], "relaxed_in": "r²SCAN", "starting_structure": "a calculated one from the Alexandria database"}, "values": {"unscreened_plasma_energy_of_free_electrons_eV": 3.87, "lowest_plasmon_eV": 11.81, "interband_onset_eV": null, "reflectance_percent": {"450 nm": 79, "550 nm": 78, "633 nm": 78, "650 nm": 77}, "permittivity_at_633_nm": {"ε1": -25, "ε2": 25}, "interband_ε2": {"0.5 eV": 102, "0.75 eV": 81, "1 eV": 61, "1.25 eV": 49, "1.5 eV": 39, "2 eV": 23, "3 eV": 7.1, "5 eV": 1.5}, "plasmonic_quality_−ε1/ε2_at_633_nm": 0.99, "colour_CIELAB": {"L*": 91, "a*": 0, "b*": 0, "C*": 1}, "sunlight_absorbed_by_an_opaque_piece_percent": 22, "daylight_through_a_10_nm_film_percent": 17, "absorption_of_a_small_sphere_in_water_um2_per_um3": {"400 to 700 nm": 8.8, "700 to 1350 nm": 2.6}, "mean_interband_ε2_from_800_to_2500_nm": 63}, "ground_state": {"method": "r²SCAN", "program": "dft", "energy_above_hull_meV_per_atom": 58, "magnetic_order": "none"}, "notes_on_the_results": {"notes": ["With the transitions between bands, the lowest plasmon lies at 11.81 eV, where the mean ε₁ rises through zero and ε₂, with the free electrons' part, is 0.10.", "The mean ε₂ of the transitions between bands is already over 1 at 0.3 eV, the lowest energy that is looked at, so no onset is given. A clear window, in which it stays under 1 just above the plasmon, is looked for only where the plasmon lies under 5 eV.", "The absorption of a small sphere of it in water has no strong, clear peak between 0.5 and 5 eV, but rises to 218 μm² per μm³ by 5 eV. The sphere's plasmon needs ε₁ near −3.5 and a small ε₂."]}, "run_times": {"this_property": ["r²SCAN single point with independent-particle optics (29 atoms, 5×5×5 k-mesh, 334 bands, k·p interpolation between the k-points): 59 s on 16 vCPUs (Intel Xeon)."]}}